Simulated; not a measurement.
{"title": "On SrF₂(111), one Sr atom takes 1 py", "sort": "ligand addition", "process": "A model of a step in thermal atomic layer etching. Materials and reagents are varied systematically, so this pair needn't be a known or workable etch.", "surface": "SrF₂(111). The reacting atom is one of the top Sr atoms, chosen for its low coordination. It starts with 7 F as neighbours, of which no F is terminal.", "notation": "Each energy is that of its equation's right side less the left, so it's negative where energy is released. What isn't in square brackets is a gas. py is pyridine.", "series": [{"series": "On fluorides and fluorinated surfaces, a metal atom takes 1 py", "what_changes": "the surface", "here": "SrF₂(111)"}, {"series": "On the (111) face of a fluorite difluoride, a metal atom takes 1 py", "what_changes": "the compound", "here": "SrF₂"}, {"series": "On SrF₂(111), one Sr atom takes 1 of a neutral base", "what_changes": "the ligand", "here": "py"}, {"series": "On SrF₂(111), one Sr atom takes one py after another", "what_changes": "their number", "here": 1}], "method": {"slab": "The slab was cut from the crystal, at r²SCAN+rVV10's lattice, as a stoichiometric and nonpolar one whose ending the learned potential PET-MAD chose. Both its sides were relaxed in r²SCAN+rVV10 before its lowest atoms were held. For this record DFT relaxed all but the 18 held atoms of the slab's 81 (Sr₂₇F₅₄), in a periodic cell of 12.23 by 12.23 Å at 60° (1.29 nm²) that is 27.5 Å high.", "dft": "Plane-wave PAW DFT in our DFT code, with a cutoff of 570 eV (around which the plane waves fade out), the Γ point alone, Gaussian smearing of 0.02 eV and a dipole correction. Each gas is one molecule in a box, at the same cutoff. Structures were converged on r²SCAN+rVV10's own forces, to 0.03 eV/Å unless a doubt says otherwise, by our optimiser, in which a learned potential only chooses the next point. Each energy is then a single point with a search for lower electronic states, magnetic ones included. The values in HSE06-D3(BJ), rev-vdW-DF2, RPBE and ωB97M-V are such single points on r²SCAN+rVV10's structures, and not those methods' own minima or saddles. RPBE has no dispersion term, so can put a state that dispersion binds, as it does a large adsorbed molecule, far too high.", "search": "Each changed surface was searched with the potential PET-MAD-S 1.6, learned from r²SCAN without spin, with D3(BJ) added, in 144 to 480 relaxations from random starts, short hot dynamics, ligands placed anew and hops of anions. Only forms in which every ligand is whole and bonded to the reacting atom, and no other metal atom has moved by over 1.6 Å, were counted. Those counts include a deeper search, from new starts and with more moves of anions, for the surface without its Sr atom and 2 F. The vacancy was also searched without the limit on moves, which gained 0.1 eV at most. Molecules' shapes and spins were searched with the learned potential OrbMol-v2. DFT relaxed the lowest one or few of each, and its own lowest is given. A lower form may exist.", "crystal": "The bulk crystal is SrF₂ in the space group Fm-3m, relaxed in r²SCAN+rVV10, with a 6×6×6 mesh of k-points."}, "known_errors": ["This sort of step hasn't been checked against measurements on surfaces.", "A search with twice the effort and another seed led DFT to a form of one of the changed surfaces over 0.1 eV lower in 11 of 46 repeated cases (by up to 1.33 eV). Those repeats were made without any deeper search. On halides, slabs with 1.5 to 2.1 times the atoms changed 12 cases' energies by 0.076 eV on average (2.1% of their mean size), and by at most 0.22. VASP, on the same structures and where it found the same total moments, changed 26 cases' energies by 0.035 eV on average (1.3% of their mean size), and by at most 0.18. A finer k-mesh changed 24 cases' energies by 0.007 eV on average (0.2% of their mean size), and by at most 0.08.", "With two or more ligands on the atom, one search alone can miss a far lower form. ", "Molecules and crystals passed our check of the changes between like cases, against measured or tabulated enthalpies, which include the vibrations that these energies lack. r²SCAN+rVV10's mean errors, with their shares of the enthalpies' mean size, were 0.17 eV (5%) for 19 sublimations of halides, 0.10 eV (9%) for 13 gaseous dimers and adducts, 0.31 eV (33%) for 9 gas reactions that each exchange two to four F for Cl (half of it from InF₃ alone) and 0.33 eV (35%) for 4 reactions that form gaseous acetylacetonates. In the first two groups its values mostly lie above the enthalpies. On r²SCAN+rVV10's structures the four shares were 4, 8, 50 and 52% in HSE06-D3(BJ); 11, 10, 39 and 46% in rev-vdW-DF2; 43, 42, 41 and 53% in RPBE; 4, 5, 35 and 24% in ωB97M-V.", "Energies are electronic ones, extrapolated to no smearing, with no zero-point, thermal or entropy terms and no spin–orbit coupling. They hold for this slab and coverage, and the slab's size wasn't varied for this case.", "These are differences between minima. No barrier was calculated, nor any decomposition of the ligands, and each gas is the one written molecule, though some would condense or form larger ones."], "values": [{"quantity": "energy to take up the last ligand", "definition": "[the starting surface] + pyridine → [the surface with 1 py on its Sr atom]", "eV": {"r²SCAN+rVV10": -0.61, "HSE06-D3(BJ)": -0.69, "rev-vdW-DF2": -0.55, "RPBE": -0.15, "ωB97M-V": -0.61}, "agreement": "The 4 methods with dispersion agree on the sign, and span 0.14 eV, or 23% of r²SCAN+rVV10's value. RPBE, without dispersion, has the same sign as r²SCAN+rVV10."}, {"quantity": "energy for the atom to leave with its ligands", "definition": "[the surface with 1 py on its Sr atom] → [the surface without its Sr atom and 2 F] + SrF₂(py)", "eV": {"r²SCAN+rVV10": 6.45, "HSE06-D3(BJ)": 6.38, "rev-vdW-DF2": 5.86, "RPBE": 4.47, "ωB97M-V": 6.51}, "agreement": "The 4 methods with dispersion agree on the sign, and span 0.65 eV, or 10% of r²SCAN+rVV10's value. RPBE, without dispersion, has the same sign as r²SCAN+rVV10."}, {"quantity": "energy for the atom to leave as its plain halide", "definition": "[the starting surface] → [the surface without its Sr atom and 2 F] + SrF₂", "eV": {"r²SCAN+rVV10": 6.8, "HSE06-D3(BJ)": 6.65, "rev-vdW-DF2": 6.22, "RPBE": 5.05, "ωB97M-V": 6.88}, "agreement": "The 4 methods with dispersion agree on the sign, and span 0.66 eV, or 10% of r²SCAN+rVV10's value. RPBE, without dispersion, has the same sign as r²SCAN+rVV10."}, {"quantity": "energy of the whole removal from this site", "definition": "[the starting surface] + pyridine → [the surface without its Sr atom and 2 F] + SrF₂(py)", "eV": {"r²SCAN+rVV10": 5.84, "HSE06-D3(BJ)": 5.69, "rev-vdW-DF2": 5.31, "RPBE": 4.32, "ωB97M-V": 5.91}, "agreement": "The 4 methods with dispersion agree on the sign, and span 0.60 eV, or 10% of r²SCAN+rVV10's value. RPBE, without dispersion, has the same sign as r²SCAN+rVV10."}, {"quantity": "energy of the whole removal from the bulk crystal", "definition": "[one Sr atom's share of the bulk crystal] + pyridine → SrF₂(py)", "eV": {"r²SCAN+rVV10": 3.68, "HSE06-D3(BJ)": 3.62, "rev-vdW-DF2": 3.29, "RPBE": 2.56, "ωB97M-V": 3.67}, "agreement": "The 4 methods with dispersion agree on the sign, and span 0.39 eV, or 11% of r²SCAN+rVV10's value. RPBE, without dispersion, has the same sign as r²SCAN+rVV10."}], "states": {"about": "All of these are r²SCAN+rVV10's, unless a key names another method. An atom's number is its place in the cell, and a bonded neighbour is any atom within about 1.3 times the sum of the covalent radii. A slab's gap and edges are those of the whole thin slab at its k-points, surface states and underside included, so they aren't the material's own. Where a molecule has no bound empty level, its LUMO is a state of its box. The dipole is the whole cell's, and is positive where its positive end is on top. Numbers differ from state to state. Positions are those of the reacting atom, its ligands and their bonded neighbours, or of the atoms around a vacancy, with the vacuum along +z.", "each": [{"state": "the starting surface", "formula": "Sr₂₇F₅₄", "bonded_neighbours_Å": {"Sr21": "F45 2.47, F70 2.49, F71 2.49, F65 2.49, F43 2.50, F63 2.50, F44 2.50"}, "bonds_that_tie_it_to_the_surface_Å": {"Sr21": [2.47, 2.49, 2.49, 2.49, 2.5, 2.5, 2.5]}, "bader_charges_e": {"Sr21": 1.72}, "gap_eV": {"r²SCAN+rVV10": 7.2, "HSE06-D3(BJ)": 8.32}, "band_edges_from_the_vacuum_eV": {"r²SCAN+rVV10": {"highest_filled": -8.15, "lowest_empty": -0.95}, "HSE06-D3(BJ)": {"highest_filled": -9.22, "lowest_empty": -0.9}}, "dipole_e_Å": 0.0, "positions_Å": "Sr21 10.19 3.53 13.45; F43 10.19 1.17 12.61; F44 12.23 4.70 12.61; F45 10.19 3.53 10.98; F63 8.15 4.70 12.61; F65 12.23 2.35 14.26; F70 10.19 5.88 14.25; F71 8.15 2.35 14.26"}, {"state": "the surface with 1 py on its Sr atom", "formula": "Sr₂₇C₅H₅NF₅₄", "bonded_neighbours_Å": {"Sr21": "F63 2.51, F65 2.51, F71 2.53, F43 2.53, F44 2.53, F70 2.53, F45 2.55, N82 2.73"}, "bonds_that_tie_it_to_the_surface_Å": {"Sr21": [2.51, 2.51, 2.53, 2.53, 2.53, 2.53, 2.55]}, "ligands'_bonds_to_metal_atoms_Å": ["py: N82–Sr21 2.73"], "rise_from_its_starting_place_Å": 0.09, "bader_charges_e": {"Sr21": 1.72, "N82": -1.28, "sum over the ligands": 0.02}, "gap_eV": {"r²SCAN+rVV10": 4.88, "HSE06-D3(BJ)": 5.89}, "band_edges_from_the_vacuum_eV": {"r²SCAN+rVV10": {"highest_filled": -6.51, "lowest_empty": -1.63}, "HSE06-D3(BJ)": {"highest_filled": -7.14, "lowest_empty": -1.25}}, "dipole_e_Å": 0.51, "positions_Å": "Sr21 10.18 3.53 13.54; F43 10.19 1.17 12.62; F44 12.23 4.71 12.62; F45 10.19 3.53 10.98; F63 8.15 4.70 12.63; F65 12.27 2.32 14.25; F70 10.21 5.95 14.27; F71 8.10 2.30 14.26; N82 10.19 3.53 16.27; C83 10.85 4.47 16.95; C84 11.21 4.32 18.28; C85 10.86 3.15 18.94; C86 10.17 2.18 18.24; C87 9.85 2.41 16.91; H88 11.09 5.37 16.39; H89 11.75 5.11 18.79; H90 11.13 3.00 19.98; H91 9.87 1.25 18.72; H92 9.30 1.68 16.33"}, {"state": "pyridine", "formula": "C₅H₅N", "bader_charges_e": {"N1": -1.24}}, {"state": "the surface without its Sr atom and 2 F", "formula": "Sr₂₆F₅₂", "other_starts_relaxed_by_dft_lie_higher_by_eV": [0.28, 0.48], "bonded_neighbours_Å": {"F62": "Sr20 2.35, Sr19 2.44, Sr18 2.46", "F42": "Sr26 2.36, Sr23 2.44, Sr8 2.46", "F43": "Sr21 2.41, Sr24 2.41, Sr9 2.51", "F44": "Sr9 2.38, Sr18 2.38, Sr8 2.38", "F68": "Sr19 2.34, Sr23 2.34", "Sr20": "F62 2.35, F50 2.39, F51 2.41, F69 2.43, F52 2.46, F65 2.49", "Sr26": "F42 2.36, F50 2.38, F53 2.41, F63 2.43, F56 2.46, F65 2.48", "Sr24": "F58 2.36, F61 2.40, F43 2.41, F67 2.44, F56 2.46, F64 2.47"}, "gap_eV": {"r²SCAN+rVV10": 5.98, "HSE06-D3(BJ)": 7.01}, "dipole_e_Å": 0.24, "positions_Å": "Sr20 8.00 7.05 13.36; Sr24 8.29 14.25 13.37; Sr26 6.03 10.44 13.36; F42 4.12 11.61 12.62; F43 6.28 15.40 12.67; F44 10.20 3.54 10.73; F62 8.04 4.81 12.62; F68 7.66 2.07 14.63"}, {"state": "SrF₂(py)", "formula": "SrC₅H₅NF₂", "bonded_neighbours_Å": {"Sr1": "F3 2.14, F2 2.17, N4 2.66"}, "bader_charges_e": {"Sr1": 1.67, "F2": -0.85, "F3": -0.85, "N4": -1.33}, "homo_lumo_gap_eV": {"r²SCAN+rVV10": 3.88, "HSE06-D3(BJ)": 5.36}, "positions_Å": "Sr1 6.69 8.21 8.11; F2 5.16 9.74 7.95; F3 6.84 6.46 9.34; N4 8.40 10.21 8.50; C5 7.72 11.37 8.43; C6 8.32 12.60 8.65; C7 9.67 12.64 8.95; C8 10.38 11.45 9.03; C9 9.70 10.26 8.80; H10 6.66 11.27 8.19; H11 7.73 13.50 8.58; H12 10.17 13.59 9.13; H13 11.43 11.44 9.27; H14 10.22 9.31 8.86"}, {"state": "SrF₂", "formula": "SrF₂", "bonded_neighbours_Å": {"Sr1": "F3 2.11, F2 2.11"}, "bader_charges_e": {"Sr1": 1.68, "F3": -0.84}}]}, "run_times": ["r²SCAN+rVV10 relaxation in our DFT code, with the learned potential PET-MAD choosing the steps, 8 runs (78 to 92 atoms): 25 to 84 s each on 16 vCPUs (AMD EPYC).", "r²SCAN+rVV10 single point in our DFT code, with a search for lower electronic states, 8 runs (78 to 92 atoms): 33 to 123 s each on 16 vCPUs (AMD EPYC).", "search for low forms with the learned potential PET-MAD and D3(BJ), 5 runs (78 to 92 atoms): 886 to 2,594 s each on 16 vCPUs (AMD EPYC, Intel Xeon).", "search for low forms with the learned potential PET-MAD and D3(BJ) (81 atoms): 1,567 s on 32 vCPUs (AMD EPYC).", "rev-vdW-DF2 single point in our DFT code, with a search for lower electronic states, 4 runs (78 to 92 atoms): 29 to 60 s each on 16 vCPUs (AMD EPYC).", "RPBE single point in our DFT code, with a search for lower electronic states, 4 runs (78 to 92 atoms): 20 to 37 s each on 16 vCPUs (AMD EPYC).", "HSE06-D3(BJ) single point in our DFT code, with a search for lower electronic states, 3 runs (78 to 81 atoms): 13 to 14 s each on one H200.", "ωB97M-V single point in our DFT code, with a search for lower electronic states, 2 runs (78 to 81 atoms): 20 to 23 s each on one H200.", "HSE06-D3(BJ) single point in our DFT code, with a search for lower electronic states (92 atoms): 208 s on 16 vCPUs (AMD EPYC).", "ωB97M-V single point in our DFT code, with a search for lower electronic states (92 atoms): 751 s on 16 vCPUs (AMD EPYC).", "search for a molecule's low forms with the learned potential OrbMol-v2, 3 runs (3 to 14 atoms): 8 to 45 s each on 8 vCPUs (AMD EPYC, Intel Xeon).", "r²SCAN+rVV10 relaxation of a molecule in our DFT code, with the learned potential OrbMol-v2 choosing the steps, 3 runs (3 to 14 atoms): 28 to 208 s each on 16 vCPUs (AMD EPYC, Intel Xeon).", "r²SCAN+rVV10 single point of a molecule in our DFT code, with a search for lower electronic states, 2 runs (3 to 11 atoms): 29 to 74 s each on 8 vCPUs (AMD EPYC).", "rev-vdW-DF2 single point of a molecule in our DFT code, with a search for lower electronic states, 2 runs (3 to 11 atoms): 26 to 30 s each on 8 vCPUs (AMD EPYC).", "RPBE single point of a molecule in our DFT code, with a search for lower electronic states, 2 runs (3 to 11 atoms): 10 to 16 s each on 8 vCPUs (AMD EPYC).", "HSE06-D3(BJ) single point of a molecule in our DFT code, with a search for lower electronic states, 2 runs (3 to 11 atoms): 25 to 37 s each on 8 vCPUs (AMD EPYC).", "ωB97M-V single point of a molecule in our DFT code, with a search for lower electronic states, 2 runs (3 to 11 atoms): 75 to 92 s each on 8 vCPUs (AMD EPYC).", "ωB97M-V single point in our DFT code, with a search for lower electronic states (78 atoms): 22 s on one H100.", "r²SCAN+rVV10 single point of a molecule in our DFT code, with a search for lower electronic states (14 atoms): 60 s on 16 vCPUs (AMD EPYC).", "rev-vdW-DF2 single point of a molecule in our DFT code, with a search for lower electronic states (14 atoms): 50 s on 16 vCPUs (AMD EPYC).", "RPBE single point of a molecule in our DFT code, with a search for lower electronic states (14 atoms): 22 s on 16 vCPUs (AMD EPYC).", "HSE06-D3(BJ) single point of a molecule in our DFT code, with a search for lower electronic states (14 atoms): 67 s on 16 vCPUs (AMD EPYC).", "ωB97M-V single point of a molecule in our DFT code, with a search for lower electronic states (14 atoms): 290 s on 16 vCPUs (Intel Xeon).", "r²SCAN+rVV10 single point of the bulk crystal in our DFT code, with a search for lower electronic states (3 atoms): 4 s on 16 vCPUs (AMD EPYC).", "rev-vdW-DF2 single point of the bulk crystal in our DFT code, with a search for lower electronic states (3 atoms): 4 s on 16 vCPUs (AMD EPYC).", "RPBE single point of the bulk crystal in our DFT code, with a search for lower electronic states (3 atoms): 3 s on 16 vCPUs (AMD EPYC).", "HSE06-D3(BJ) single point of the bulk crystal in our DFT code, with a search for lower electronic states (3 atoms): 30 s on 16 vCPUs (AMD EPYC).", "ωB97M-V single point of the bulk crystal in our DFT code, with a search for lower electronic states (3 atoms): 18 s on one H200."]}